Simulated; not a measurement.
{"formula": "NaInS2", "space_group": "R-3m", "property": "Bader charges", "method": {"name": "r²SCAN, with Bader's analysis of the density", "program": "our DFT code", "known_error": "In our tests on over 100 crystals, our DFT code's and VASP's mean charges of an element differed by 0.01 e in the median, and by about 0.3 e at most, in perchlorates, where our DFT code's match a calculation with all the electrons."}, "notes": ["A Bader charge is not an oxidation state: in a salt it's usually smaller, and in an alloy it also counts how the atoms share the space.", "Our own script averages the atoms' charges, and gives any maximum of the density on a bond between two like atoms of a non-metal or metalloid to those atoms.", "The remaining notes are on the crystal's structure and ground state.", "The gap in r²SCAN is typically 20 to 30% too narrow, by our tests."], "caution": "The crystal's structure or ground state is in some doubt; see the notes after the results.", "structure": {"cell": {"a": 3.822, "c": 19.915}, "sites": [["Na", "3a", 0, 0, 0], ["In", "3b", 0, 0, 0.5], ["S", "6c", 0, 0, 0.24]], "relaxed_in": "r²SCAN", "starting_structure": "a measured one from the Crystallography Open Database"}, "values": {"mean_charges_e": {"Na": 0.86, "In": 1.46, "S": -1.16}, "mean_basin_volumes_Å3": {"Na": 9.3, "In": 15.0, "S": 29.8}}, "ground_state": {"method": "r²SCAN", "program": "our DFT code", "energy_above_hull_meV_per_atom": 0, "magnetic_order": "none"}, "notes_on_the_results": {"notes": ["The remaining notes are on the crystal's structure and ground state.", "Learned potentials relaxed some other structures of this formula and put them higher, and DFT didn't calculate them, so one may still be lower."]}, "run_times": {"this_property": ["Our DFT code, r²SCAN single point with Bader charges (4 atoms, 500 k-points): 6 s on 4 vCPUs (AMD EPYC)."]}}